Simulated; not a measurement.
{"guest": "Ag", "face": "Pd(111)", "about": "Ag in place of Pd, from the face inwards. That bears on whether it gathers at the face of a growing film of Pd, or is buried in it.", "method": "Plane-wave PAW DFT in VASP 6.6.1, with its usual datasets at 450 eV. rev-vdW-DF2 made the structures, from the proposals of the learned potential PET-MAD. RPBE, BEEF-vdW and r²SCAN+rVV10 are single points on those, with all lengths scaled to each one's own lattice. The face is an ideal one, in a small cell with no other defect, and energies are electronic unless they say otherwise. The slab is Pd54, 11.3 Å thick with its lowest 18 atoms held, in a cell of 0.60 nm² by 24.8 Å. Its k-mesh is 3×3 for structures and 4×4 shifted for energies, which are extrapolated from a Gaussian smearing of 0.2 eV, and have a dipole correction. The slab's runs have no spin, and each state was tested for a magnet from one start in rev-vdW-DF2. Against rev-vdW-DF2's, lengths are +1.8% in RPBE, +1.8% in BEEF-vdW, -0.3% in r²SCAN+rVV10. The guest is counted from solid Ag, and the atom that it replaces from solid Pd.", "search": "One Pd atom was replaced in each of 3 of its planes. At each site, PET-MAD relaxed 32 starts up to 1.5 Å off the site, and DFT the lowest one or two that stayed within 2.4 Å of it and left the other atoms on theirs. Any structure in which whole planes of the film had slid was set aside, even if lower, since these values are for the unfaulted film. The guest may be lower between the atoms, on top of the face, or where a neighbour has filled the site, none of which is sought here, and nor is any barrier.", "known_errors": ["Our check against measurements, mostly quoted ones, had only lone atoms in pure metals, with no halogen and only two on a lattice site. It added the interstitials' zero-point energies. For the deepest H's energy against the enthalpy of solution in the bulk, in 14 cases (H), rev-vdW-DF2 was off by a mean 0.11 eV (24% of their mean size), and by 21% in the changes between them, which met our mark. The first figure is 42% in RPBE, 52% in BEEF-vdW and 23% in r²SCAN+rVV10. For the face's state against the deepest, beside the enthalpy of segregation, in 15 cases (C, S, Si and H), rev-vdW-DF2 was off by a mean 0.29 eV (23% of their mean size), and by 56% in the changes between them, which missed our mark. The first figure is 25% in RPBE, 25% in BEEF-vdW and 30% in r²SCAN+rVV10. Those on a lattice site were off by 0.70 eV (50%) and 0.75 eV (79%), against measurements that we had marked beforehand as weak.", "In random samples, the differences between a case's states and tops moved by a mean 0.01 eV (1% of their mean size) and at most 0.10 eV, in 174 cases, with two more k-points each way in rev-vdW-DF2. Lone atoms' formation energies then moved by a mean 0.01 eV (1% of their mean size) and at most 0.14 eV, in 171 cases. The Bader charges' grid wasn't tested.", "Our DFT code, a second code with its own datasets, differed on the energies between states and tops by a mean 0.02 eV (1% of their mean size) and at most 0.14 eV, in 122 cases, and in r²SCAN+rVV10 by a mean 0.02 eV (1% of their mean size) and at most 0.15 eV, in 122 cases. It didn't repeat the formation energies.", "On lattice sites, a larger slab moved those differences in rev-vdW-DF2 by a mean 0.11 eV (13% of their mean size) and at most 0.53 eV, in 18 cases, and the formation energies by a mean 0.09 eV (5% of their mean size) and at most 0.59 eV, in 20 cases.", "Between the atoms, a larger slab moved those differences in rev-vdW-DF2 by a mean 0.08 eV (4% of their mean size) and at most 0.37 eV, in 9 cases, and the formation energies by a mean 0.05 eV (4% of their mean size) and at most 0.20 eV, in 9 cases.", "With three times the starts, on the same potential, 1 of 119 states and 1 of 15 tops were new or over 0.05 eV lower."], "sites": [{"site_under_the_outermost_atoms_Å": 0.0, "the_guest_lies": "in the site", "formation_energy_eV": {"rev-vdW-DF2": -0.33, "RPBE": -0.31, "BEEF-vdW": -0.35, "r²SCAN+rVV10": -0.36, "range": "0.05 eV, 15% of their mean size", "signs": "agree"}, "energy_over_that_at_4.5_Å_eV": {"rev-vdW-DF2": -0.31, "RPBE": -0.29, "BEEF-vdW": -0.28, "r²SCAN+rVV10": -0.29, "range": "0.03 eV, 10% of their mean size", "signs": "agree"}, "in_rev-vdW-DF2": {"move_off_the_site_Å": 0.17, "height_over_the_clean_face's_outermost_atoms_Å": 0.17, "nearest_neighbours_Å": {"Pd": [2.78, 2.78, 2.78, 2.78, 2.78, 2.78, 2.89, 2.89, 2.89]}, "bader_charge_e": 0.1, "largest_move_of_a_film_atom_Å": 0.03, "it_and_its_neighbours_Å": "Ag 0.00 0.00 0.17; Pd -1.39 -2.41 -0.01; Pd 1.39 -2.41 -0.01; Pd -1.39 2.41 -0.01; Pd 1.39 2.41 -0.01; Pd -2.78 0.00 -0.01; Pd 2.78 0.00 -0.01; Pd 1.38 0.79 -2.24; Pd -1.38 0.79 -2.24; Pd 0.00 -1.59 -2.24"}}, {"site_under_the_outermost_atoms_Å": 2.3, "the_guest_lies": "in the site", "formation_energy_eV": {"rev-vdW-DF2": -0.08, "RPBE": -0.07, "BEEF-vdW": -0.12, "r²SCAN+rVV10": -0.13, "range": "0.06 eV, of values near zero", "signs": "agree"}, "energy_over_that_at_4.5_Å_eV": {"rev-vdW-DF2": -0.06, "RPBE": -0.06, "BEEF-vdW": -0.06, "r²SCAN+rVV10": -0.06, "range": "0.00 eV, of values near zero", "signs": "agree"}, "in_rev-vdW-DF2": {"move_off_the_site_Å": 0.03, "height_over_the_clean_face's_outermost_atoms_Å": -2.23, "nearest_neighbours_Å": {"Pd": [2.77, 2.77, 2.77, 2.77, 2.77, 2.77, 2.78, 2.78, 2.78, 2.79, 2.79, 2.79]}, "bader_charge_e": 0.14, "largest_move_of_a_film_atom_Å": 0.04, "it_and_its_neighbours_Å": "Ag 0.00 0.00 -2.23; Pd 1.39 -2.40 -2.25; Pd -1.39 -2.40 -2.25; Pd 2.77 0.00 -2.25; Pd -1.38 2.40 -2.25; Pd 1.38 2.40 -2.25; Pd -2.77 0.00 -2.25; Pd -1.39 -0.80 0.03; Pd 1.39 -0.80 0.04; Pd 0.00 1.61 0.03; Pd -1.39 0.80 -4.51; Pd 0.00 -1.60 -4.51; Pd 1.39 0.80 -4.51"}}, {"site_under_the_outermost_atoms_Å": 4.5, "the_guest_lies": "in the site", "formation_energy_eV": {"rev-vdW-DF2": -0.02, "RPBE": -0.02, "BEEF-vdW": -0.07, "r²SCAN+rVV10": -0.07, "range": "0.05 eV, of values near zero", "signs": "too near zero to tell"}, "in_rev-vdW-DF2": {"move_off_the_site_Å": 0.01, "height_over_the_clean_face's_outermost_atoms_Å": -4.5, "nearest_neighbours_Å": {"Pd": [2.77, 2.77, 2.77, 2.77, 2.77, 2.77, 2.78, 2.78, 2.78, 2.78, 2.78, 2.78]}, "bader_charge_e": 0.12, "largest_move_of_a_film_atom_Å": 0.03, "it_and_its_neighbours_Å": "Ag 0.00 0.00 -4.50; Pd -1.38 -2.40 -4.50; Pd 1.38 -2.40 -4.50; Pd 2.77 0.00 -4.50; Pd -2.77 0.00 -4.50; Pd 1.38 2.40 -4.50; Pd -1.38 2.40 -4.50; Pd 0.00 -1.60 -6.77; Pd -1.39 0.80 -6.77; Pd 1.39 0.80 -6.77; Pd 1.39 -0.80 -2.23; Pd 0.00 1.60 -2.23; Pd -1.39 -0.80 -2.23"}}], "run_times": ["rev-vdW-DF2 single points on a crystal at several volumes in VASP, 2 runs (1 atoms): 347 to 374 s each on 16 vCPUs (AMD EPYC).", "RPBE single points on a crystal at several volumes in VASP, 2 runs (1 atoms): 25 to 27 s each on 16 vCPUs (AMD EPYC).", "BEEF-vdW single points on a crystal at several volumes in VASP, 2 runs (1 atoms): 225 to 414 s each on 16 vCPUs (AMD EPYC, Intel Xeon).", "r²SCAN+rVV10 single points on a crystal at several volumes in VASP, 2 runs (1 atoms): 84 to 118 s each on 16 vCPUs (AMD EPYC).", "a search with the learned potential PET-MAD, 4 runs (54 atoms): 36 to 54 s each on 16 vCPUs (AMD EPYC, Intel Xeon).", "rev-vdW-DF2 relaxation of a slab in VASP, with the learned potential PET-MAD choosing the steps, 5 runs (54 atoms): 593 to 777 s each on 16 vCPUs (AMD EPYC, Intel Xeon).", "rev-vdW-DF2 single point on a slab in VASP, with Bader's charges by critic2, 4 runs (54 atoms): 562 to 795 s each on 16 vCPUs (AMD EPYC, Intel Xeon).", "RPBE, BEEF-vdW and r²SCAN+rVV10 single points on a slab in VASP, 4 runs (54 atoms): 1,670 to 3,480 s each on 16 vCPUs (AMD EPYC).", "rev-vdW-DF2 test for spin in VASP, 4 runs (54 atoms): 1,573 to 2,092 s each on 16 vCPUs (AMD EPYC, Intel Xeon)."]}